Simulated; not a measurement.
{"formula": "LiH", "space_group": "Fm-3m", "property": "the optical frequencies, with the atoms that move in each", "method": {"name": "lattice dynamics at Γ, starting from the crystal as relaxed in r²SCAN+D3", "program": "our DFT code", "run_in": "r²SCAN+D3", "as_run": ["Our DFT code calculated the vibrations at Γ by perturbation theory in r²SCAN+D3, for the relaxed crystal."], "in_general": "The harmonic frequencies at the zone centre of the primitive cell are calculated in the ground state's own method and magnetic order, for a metal or an insulator. They leave out the longitudinal shift, anharmonicity and the rest of the zone, so they can't show that a crystal is stable. Against 15 or more crystals' measurements, r²SCAN's and HSE06's highest frequency was typically 2 or 3% off, more if soft. Our DFT code gives the force constants, or VASP the forces on displaced atoms, from which our own scripts take them. The scripts impose the crystal's symmetry and the acoustic sum rule, and find the modes."}, "notes": ["Our DFT code calculated the vibrations at Γ by perturbation theory in r²SCAN+D3, for the relaxed crystal."], "values": {"lowest_optical_vibration_at_Γ_in_cm⁻¹": 651, "highest_vibration_at_Γ_without_the_longitudinal_shift_in_cm⁻¹": 651}, "structure": {"cell": {"a": 3.945}, "sites": [["Li", "4a", 0, 0, 0], ["H", "4b", 0.5, 0.5, 0.5]], "relaxed_in": "r²SCAN+D3", "starting_structure": "a measured one, of the deuterated compound, from the Crystallography Open Database"}, "notes_on_the_results": {"notes": ["Optical vibrations at Γ in cm⁻¹: 651 (×3). Its kinetic energy is 87% H and 13% Li. In a polar crystal these are the transverse frequencies.", "Each element's frequency in cm⁻¹, if one of its atoms moved in every primitive cell, all in step, with the other atoms held, as a root mean square over sites and directions: Li 232 and H 608. That leaves out the forces between an atom and its own copies, the nearest 2.8 Å away, so an atom that moved alone could be far faster. The root mean square of all the frequencies at Γ, with the three acoustic ones as zero, is 460 cm⁻¹."]}, "run_times": {"this_calculation": ["Our DFT code, r²SCAN+D3 DFPT Γ-point phonons with their ground state (2 atoms, 8×8×8 k-mesh): 1 s on 4 vCPUs (Intel Xeon)."]}}